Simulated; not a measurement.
{"material": "monolayer PtSe₂ on Fe(110)", "family": "contacts to monolayer semiconductors", "design": {"channel": "PtSe2", "contact": "Fe", "face": null}, "system": "monolayer PtSe₂ on Fe(110)", "channel": "PtSe₂", "contact": "Fe", "contact_structure": "bcc", "contact_face": "(110)", "method": "One unstrained sheet on a slab of the contact, relaxed in r²SCAN+rVV10 by our DFT code, with 0.1 eV of Gaussian smearing, from a structure that the learned potential PET-MAD had chosen and relaxed. The free sheet's HSE06 band edges, with spin–orbit shifts from r²SCAN in VASP, are placed by the electrostatic potential at the sheet's innermost atoms. The values are the cells' weighted mean.", "check_against_measurements": {"summary": "Against published spectra of 18 monolayers on clean conductors (such as those of Bruix et al.), hole barriers were 0.20 eV off (root mean square, and 0.64 at worst), and the change from one channel to another 0.13 eV off, while three monolayer transistors' electron barriers (Xing et al. and Liu et al.) were 0.16 to 0.63 eV under the calculated ones. The change from one contact to another is much less sure: in those spectra it was 0.23 eV off, no better than predicting no change (0.20), and in devices, mostly of thicker flakes that were calculated as one sheet, it was 0.34 eV off against 0.42, a gain that rests on one laboratory's series, with only 5 of 14 large calculated changes measured at half their size or more. One more measured contact gave no result, as its relaxation didn't settle. A later comparison, with one spectrum each of MoSSe, WSSe, PtTe₂, phosphorene, arsenene and PbI₂ (such as that of Sakano et al.), was worse: their hole barriers were 0.38 eV off (0.73 for phosphorene), and a change of channel 0.41 eV, against 0.73 for predicting none. Beyond those, only the dichalcogenides of Mo and W, PtSe₂, InSe and GaSe were compared. The other properties, the metallic compounds and most of the other contacts weren't.", "properties": {"electron barrier": {"bar": "missed, with an error of 0.23 eV in a change of contact in spectra, against 0.20 for predicting no change, though it met the bar in devices and, over all the spectra, for a change of channel", "least_change_taken_as_resolved": "0.45 eV"}, "hole barrier": {"bar": "missed, with an error of 0.23 eV in a change of contact in spectra, against 0.20 for predicting no change, though it met the bar in devices and, over all the spectra, for a change of channel", "least_change_taken_as_resolved": "0.45 eV"}}, "failed": {"a barrier's change between two contacts, against spectra": "an error in a change of 0.23 eV, against a bar of 0.40 and 0.20 for predicting no change, though it beat that against devices"}}, "limits": "This is an ideal, clean and static contact to an undoped sheet, unlike a metal that is evaporated straight onto one. The free sheet's edges are moved rigidly, which leaves out the contact's screening of the gap and the mixing of their states. Barriers read from transistors can be far lower. Only pure Fe, Co and Ni have spin, and no charge density wave is looked for, though a contact's free top layer can relax into one. The sheet can shift one thin slab's work function by up to about 0.3 eV.", "caution": "Some of these results are doubtful; see the notes after them.", "definitions": "The electron barrier is the sheet's conduction edge less the Fermi level, and the hole barrier the Fermi level less its valence edge. The spacing is between the two facing planes of atoms. The work of separation parts the two without letting either relax.", "free_sheet": {"structure": "1T", "lattice_A": [3.684, 3.684], "ionisation_energy_eV": 5.874, "electron_affinity_eV": 4.133}, "values": {"electron_barrier_eV": 1.146, "hole_barrier_eV": 0.595, "work_function_of_slab_underside_eV": 4.908, "vacuum_level_change_on_adding_sheet_eV": 0.112, "rigid_work_of_separation_J_per_m2": 1.822, "spacing_between_outer_planes_A": 2.16}, "cells": [{"contact_thickness": "5 planes", "contact_strains": [0.0371, -0.0179], "area_A2": 47.03, "weight": 0.5, "values": {"electron_barrier_eV": 1.131, "hole_barrier_eV": 0.61, "work_function_of_slab_underside_eV": 4.899, "vacuum_level_change_on_adding_sheet_eV": 0.117, "rigid_work_of_separation_J_per_m2": 1.8, "spacing_between_outer_planes_A": 2.168}, "largest_force_eV_per_A": 0.038, "structure_from_learned_potential": {"cell_A": [[0.0, 6.382, 0.0], [-7.369, 0.0, 0.0], [0.0, 0.0, 25.982]], "symbols": ["Pt", "Se", "Se", "Pt", "Se", "Se", "Pt", "Se", "Se", "Pt", "Se", "Se", "Fe", "Fe", "Fe", "Fe", "Fe", "Fe", "Fe", "Fe", "Fe", "Fe", "Fe", "Fe", "Fe", "Fe", "Fe", "Fe", "Fe", "Fe", "Fe", "Fe", "Fe", "Fe", "Fe", "Fe", "Fe", "Fe", "Fe", "Fe", "Fe", "Fe", "Fe", "Fe", "Fe", "Fe", "Fe", "Fe", "Fe", "Fe", "Fe", "Fe"], "positions_A": [[-4.888, 0.415, 17.607], [-4.862, 2.524, 18.967], [-3.076, 1.471, 16.093], [-6.743, 3.616, 17.681], [-6.742, 5.766, 18.982], [-4.947, 4.663, 16.276], [-1.198, 0.425, 17.577], [-1.27, 2.542, 18.938], [0.66, 1.517, 16.315], [-3.06, 3.595, 17.555], [-3.01, 5.723, 18.91], [-1.189, 4.676, 16.127], [-0.023, -0.594, 14.108], [-0.685, 3.476, 14.052], [-1.746, 1.111, 14.069], [-2.469, 5.085, 14.096], [-3.608, 2.714, 14.065], [-4.22, 0.349, 14.105], [-5.327, 4.423, 14.036], [-6.364, 1.765, 14.098], [-5.987, 0.399, 12.328], [-6.908, 4.387, 12.328], [-0.461, 1.994, 12.328], [-1.382, 5.983, 12.328], [-2.303, 3.59, 12.328], [-3.224, 1.197, 12.328], [-4.145, 5.185, 12.328], [-5.066, 2.792, 12.328], [-4.606, 0.798, 10.481], [-5.527, 4.786, 10.481], [-6.448, 2.393, 10.481], [0.0, 0.0, 10.481], [-0.921, 3.988, 10.481], [-1.842, 1.595, 10.481], [-2.763, 5.584, 10.481], [-3.684, 3.191, 10.481], [-3.224, 1.197, 8.691], [-4.145, 5.185, 8.691], [-5.066, 2.792, 8.691], [-5.987, 0.399, 8.691], [-6.908, 4.387, 8.691], [-0.461, 1.994, 8.691], [-1.382, 5.983, 8.691], [-2.303, 3.59, 8.691], [-1.842, 1.595, 7.0], [-2.763, 5.584, 7.0], [-3.684, 3.191, 7.0], [-4.606, 0.798, 7.0], [-5.527, 4.786, 7.0], [-6.448, 2.393, 7.0], [0.0, 0.0, 7.0], [-0.921, 3.988, 7.0]]}, "structure_after_dft": {"cell_A": [[0.0, 6.382, 0.0], [-7.369, 0.0, 0.0], [0.0, 0.0, 25.982]], "symbols": ["Pt", "Se", "Se", "Pt", "Se", "Se", "Pt", "Se", "Se", "Pt", "Se", "Se", "Fe", "Fe", "Fe", "Fe", "Fe", "Fe", "Fe", "Fe", "Fe", "Fe", "Fe", "Fe", "Fe", "Fe", "Fe", "Fe", "Fe", "Fe", "Fe", "Fe", "Fe", "Fe", "Fe", "Fe", "Fe", "Fe", "Fe", "Fe", "Fe", "Fe", "Fe", "Fe", "Fe", "Fe", "Fe", "Fe", "Fe", "Fe", "Fe", "Fe"], "positions_A": [[-5.059, 0.302, 17.971], [-5.099, 2.429, 19.306], [-3.218, 1.384, 16.45], [-6.959, 3.489, 17.996], [-6.922, 5.613, 19.286], [-5.134, 4.559, 16.631], [-1.387, 0.308, 17.945], [-1.461, 2.415, 19.303], [0.494, 1.346, 16.581], [-3.274, 3.491, 17.963], [-3.197, 5.652, 19.304], [-1.445, 4.554, 16.605], [-0.013, -0.009, 14.421], [-0.934, 4.022, 14.353], [-1.811, 1.631, 14.38], [-2.745, 5.624, 14.375], [-3.703, 3.188, 14.484], [-4.636, 0.794, 14.454], [-5.528, 4.789, 14.328], [-6.481, 2.4, 14.396], [-5.987, 0.399, 12.405], [-6.908, 4.387, 12.405], [-0.461, 1.994, 12.405], [-1.382, 5.983, 12.405], [-2.303, 3.59, 12.405], [-3.224, 1.197, 12.405], [-4.145, 5.185, 12.405], [-5.066, 2.792, 12.405], [-4.606, 0.798, 10.406], [-5.527, 4.786, 10.406], [-6.448, 2.393, 10.406], [0.0, 0.0, 10.406], [-0.921, 3.988, 10.406], [-1.842, 1.595, 10.406], [-2.763, 5.584, 10.406], [-3.684, 3.191, 10.406], [-3.224, 1.197, 8.402], [-4.145, 5.185, 8.402], [-5.066, 2.792, 8.402], [-5.987, 0.399, 8.402], [-6.908, 4.387, 8.402], [-0.461, 1.994, 8.402], [-1.382, 5.983, 8.402], [-2.303, 3.59, 8.402], [-1.842, 1.595, 6.438], [-2.763, 5.584, 6.438], [-3.684, 3.191, 6.438], [-4.606, 0.798, 6.438], [-5.527, 4.786, 6.438], [-6.448, 2.393, 6.438], [0.0, 0.0, 6.438], [-0.921, 3.988, 6.438]]}}, {"contact_thickness": "6 planes", "contact_strains": [0.0371, -0.0179], "area_A2": 47.03, "weight": 0.5, "values": {"electron_barrier_eV": 1.162, "hole_barrier_eV": 0.579, "work_function_of_slab_underside_eV": 4.917, "vacuum_level_change_on_adding_sheet_eV": 0.107, "rigid_work_of_separation_J_per_m2": 1.845, "spacing_between_outer_planes_A": 2.152}, "largest_force_eV_per_A": 0.039, "structure_from_learned_potential": {"cell_A": [[0.0, 6.382, 0.0], [-7.369, 0.0, 0.0], [0.0, 0.0, 27.761]], "symbols": ["Pt", "Se", "Se", "Pt", "Se", "Se", "Pt", "Se", "Se", "Pt", "Se", "Se", "Fe", "Fe", "Fe", "Fe", "Fe", "Fe", "Fe", "Fe", "Fe", "Fe", "Fe", "Fe", "Fe", "Fe", "Fe", "Fe", "Fe", "Fe", "Fe", "Fe", "Fe", "Fe", "Fe", "Fe", "Fe", "Fe", "Fe", "Fe", "Fe", "Fe", "Fe", "Fe", "Fe", "Fe", "Fe", "Fe", "Fe", "Fe", "Fe", "Fe", "Fe", "Fe", "Fe", "Fe", "Fe", "Fe", "Fe", "Fe"], "positions_A": [[-3.981, 4.389, 19.459], [-3.977, 6.538, 20.761], [-2.185, 5.436, 18.056], [-5.803, 7.578, 19.356], [-5.877, 9.696, 20.717], [-3.946, 8.67, 18.094], [-0.299, 4.368, 19.335], [-0.246, 6.495, 20.69], [1.57, 5.449, 17.906], [-2.124, 7.569, 19.386], [-2.101, 9.678, 20.746], [-0.312, 8.626, 17.872], [0.298, -0.515, 15.875], [-0.849, 3.492, 15.847], [-1.45, 1.131, 15.884], [-2.558, 5.207, 15.817], [-3.603, 2.541, 15.881], [-4.63, 0.186, 15.887], [-5.281, 4.259, 15.831], [-6.349, 1.893, 15.848], [-5.987, 0.399, 14.1], [-6.908, 4.387, 14.1], [-0.461, 1.994, 14.1], [-1.382, 5.983, 14.1], [-2.303, 3.59, 14.1], [-3.224, 1.197, 14.1], [-4.145, 5.185, 14.1], [-5.066, 2.792, 14.1], [-4.606, 0.798, 12.277], [-5.527, 4.786, 12.277], [-6.448, 2.393, 12.277], [0.0, 0.0, 12.277], [-0.921, 3.988, 12.277], [-1.842, 1.595, 12.277], [-2.763, 5.584, 12.277], [-3.684, 3.191, 12.277], [-3.224, 1.197, 10.487], [-4.145, 5.185, 10.487], [-5.066, 2.792, 10.487], [-5.987, 0.399, 10.487], [-6.908, 4.387, 10.487], [-0.461, 1.994, 10.487], [-1.382, 5.983, 10.487], [-2.303, 3.59, 10.487], [-1.842, 1.595, 8.693], [-2.763, 5.584, 8.693], [-3.684, 3.191, 8.693], [-4.606, 0.798, 8.693], [-5.527, 4.786, 8.693], [-6.448, 2.393, 8.693], [0.0, 0.0, 8.693], [-0.921, 3.988, 8.693], [-0.461, 1.994, 7.0], [-1.382, 5.983, 7.0], [-2.303, 3.59, 7.0], [-3.224, 1.197, 7.0], [-4.145, 5.185, 7.0], [-5.066, 2.792, 7.0], [-5.987, 0.399, 7.0], [-6.908, 4.387, 7.0]]}, "structure_after_dft": {"cell_A": [[0.0, 6.382, 0.0], [-7.369, 0.0, 0.0], [0.0, 0.0, 27.761]], "symbols": ["Pt", "Se", "Se", "Pt", "Se", "Se", "Pt", "Se", "Se", "Pt", "Se", "Se", "Fe", "Fe", "Fe", "Fe", "Fe", "Fe", "Fe", "Fe", "Fe", "Fe", "Fe", "Fe", "Fe", "Fe", "Fe", "Fe", "Fe", "Fe", "Fe", "Fe", "Fe", "Fe", "Fe", "Fe", "Fe", "Fe", "Fe", "Fe", "Fe", "Fe", "Fe", "Fe", "Fe", "Fe", "Fe", "Fe", "Fe", "Fe", "Fe", "Fe", "Fe", "Fe", "Fe", "Fe", "Fe", "Fe", "Fe", "Fe"], "positions_A": [[-4.11, 4.033, 19.878], [-4.073, 6.145, 21.182], [-2.291, 5.106, 18.498], [-5.919, 7.238, 19.845], [-5.99, 9.363, 21.184], [-4.031, 8.276, 18.477], [-0.421, 4.042, 19.834], [-0.369, 6.195, 21.178], [1.416, 5.107, 18.496], [-2.212, 7.234, 19.859], [-2.227, 9.351, 21.185], [-0.37, 8.317, 18.287], [0.016, 0.032, 16.275], [-0.93, 3.977, 16.393], [-1.877, 1.577, 16.324], [-2.749, 5.57, 16.219], [-3.726, 3.184, 16.322], [-4.606, 0.776, 16.307], [-5.542, 4.817, 16.213], [-6.397, 2.428, 16.25], [-5.987, 0.399, 14.289], [-6.908, 4.387, 14.289], [-0.461, 1.994, 14.289], [-1.382, 5.983, 14.289], [-2.303, 3.59, 14.289], [-3.224, 1.197, 14.289], [-4.145, 5.185, 14.289], [-5.066, 2.792, 14.289], [-4.606, 0.798, 12.285], [-5.527, 4.786, 12.285], [-6.448, 2.393, 12.285], [0.0, 0.0, 12.285], [-0.921, 3.988, 12.285], [-1.842, 1.595, 12.285], [-2.763, 5.584, 12.285], [-3.684, 3.191, 12.285], [-3.224, 1.197, 10.284], [-4.145, 5.185, 10.284], [-5.066, 2.792, 10.284], [-5.987, 0.399, 10.284], [-6.908, 4.387, 10.284], [-0.461, 1.994, 10.284], [-1.382, 5.983, 10.284], [-2.303, 3.59, 10.284], [-1.842, 1.595, 8.28], [-2.763, 5.584, 8.28], [-3.684, 3.191, 8.28], [-4.606, 0.798, 8.28], [-5.527, 4.786, 8.28], [-6.448, 2.393, 8.28], [0.0, 0.0, 8.28], [-0.921, 3.988, 8.28], [-0.461, 1.994, 6.311], [-1.382, 5.983, 6.311], [-2.303, 3.59, 6.311], [-3.224, 1.197, 6.311], [-4.145, 5.185, 6.311], [-5.066, 2.792, 6.311], [-5.987, 0.399, 6.311], [-6.908, 4.387, 6.311]]}}], "notes_on_the_results": {"notes": ["the sheet is chemically bound, by over 1 J/m², so mixed states may lie in its gap, and the barriers only say where the free sheet's edges would lie"]}, "run_times": ["starting structure from the learned potential PET-MAD, 2 runs (52 to 60 atoms): 52 to 53 s each on 16 vCPUs (AMD EPYC).", "r²SCAN+rVV10 relaxation in our DFT code, 2 runs (52 to 60 atoms): 1,908 to 2,135 s each on 60 vCPUs (AMD EPYC, Intel Xeon).", "r²SCAN+rVV10 single point in our DFT code, 2 runs (52 to 60 atoms): 506 to 1,299 s each on 60 vCPUs (AMD EPYC).", "r²SCAN+rVV10 single points on the whole and its two parts in our DFT code, 2 runs (52 to 60 atoms): 439 to 788 s each on 60 vCPUs (AMD EPYC, Intel Xeon)."]}